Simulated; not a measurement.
{"material": "amorphous Al₅₃B₂₉Si₁₈ oxide", "family": "silicate glasses and oxynitrides", "design": {"base": "Al", "second": "Si", "second_percent": 18, "third": "B", "third_percent": 29, "fourth": null, "fourth_percent": 0, "nitrogen": 0}, "nominal_atomic_percent": {"Al": 20.46, "B": 11.2, "O": 61.39, "Si": 6.95}, "method": "The learned potential PET-MAD-S 1.6 cooled 6 melts of about 101 atoms (starting temperature 3400 to 4100 K) at 95 to 110 K/ps, with its pressure corrected to DFT's, to 45% of their starting temperature, and then to 300 K in a few ps. r²SCAN+rVV10 then relaxed each glass's atoms and volume at 0 K. Springs kept the hot anions from pairing. So fast a quench leaves more disorder than a real glass has, and the composition may really crystallise or unmix. VASP then calculated the cells in r²SCAN+rVV10 at one k-point, without spin. A cell counts as relaxed if no force is over 0.15 eV/Å. A learned potential proposes how the ions follow a strain or a field, and directions in which it slides are pinned. That can leave one cell's modulus a fifth too high. The moduli are Voigt's averages, an upper bound. Neighbours are counted within 1.32 times the cation's usual distance to its three nearest anions, and their means are over the cations. The mean bond length averages each kind of bond's median. The formation energy is from the elements' crystals and molecules, whose runs had their own cutoff and k-meshes, with no correction. The electrons' responses are plain r²SCAN's. The spectrum is of independent electrons on a finer mesh, with the empty bands raised by HSE06's shift. Tauc's line is fitted where α is 30,000 to 200,000 per cm, and no gap is given where it ends well below the cells' lowest transitions. The index is at 633 nm, from ε∞ in a finite field, with that spectrum's dispersion.", "check_against_measurements": {"summary": "Against measurements on dense films and bulk glasses of oxides and oxynitrides, this method's mean error, and its root-mean-square error in a change, were: density 1% low and 5% (45 cases); Young's modulus 18% low and 21% (29 cases); index 1% high and 3% (34 cases); dielectric constant κ 3% low and 37% (76 cases); Tauc gap 13% low and 23% (31 cases, and 1 with no value). Over amorphous materials of all sorts, they were 1% high and 2% for 50 bond lengths, and 1% high and 13% for 53 coordination numbers. No formation energy or thermal conductivity was compared.", "properties": {"density": {"bar": "met", "least_change_taken_as_resolved": "12%"}, "Young's modulus": {"bar": "missed, with an error in a change of 21% (23% among films), against a bar of 11% and 64% for predicting no change", "least_change_taken_as_resolved": "26%"}, "refractive index": {"bar": "missed, with an error in a change of 4.1% among films, against a bar of 3.5% and 19% for predicting no change", "least_change_taken_as_resolved": "7%"}, "dielectric constant κ": {"bar": "missed, with an error in a change of 37% (45% among films), against a bar of 15% and 90% for predicting no change", "least_change_taken_as_resolved": "45%"}, "Tauc gap": {"bar": "missed, with an error in a change of 23%, against a bar of 9% and 39% for predicting no change", "least_change_taken_as_resolved": "26%"}, "mean bond length": {"bar": "missed, with an error in a change of 2.7% among films, against a bar of 2% and 22% for predicting no change", "least_change_taken_as_resolved": "4%"}, "mean coordination number": {"bar": "missed, with an error in a change of 13% (15% among films), against a bar of 10% and 69% for predicting no change", "least_change_taken_as_resolved": "17%"}}}, "density_g_per_cm3": {"mean": 2.643, "standard_error": 0.054, "cells": 6}, "youngs_modulus_gpa": {"mean": 97.05, "standard_error": 5.256, "cells": 6}, "refractive_index": {"mean": 1.574, "standard_error": 0.012, "cells": 4}, "static_dielectric_constant": {"mean": 5.746, "standard_error": 0.091, "cells": 4}, "tauc_gap_ev": {"mean": 6.49, "standard_error": 0.042, "cells": 4}, "mean_coordination": {"mean": 4.004, "standard_error": 0.037, "cells": 6}, "mean_bond_length_angstrom": {"mean": 1.678, "standard_error": 0.003, "cells": 6}, "formation_energy_ev_per_atom": {"mean": -2.938, "standard_error": 0.005, "cells": 6}, "reuss_lower_bound_on_youngs_modulus_gpa": 83.237, "neighbours": {"Al": {"O": {"number": 4.516, "median_distance_angstrom": 1.808}}, "B": {"O": {"number": 3.074, "median_distance_angstrom": 1.375}}, "O": {"Al": {"number": 1.505, "median_distance_angstrom": 1.808}, "B": {"number": 0.562, "median_distance_angstrom": 1.375}, "Si": {"number": 0.452, "median_distance_angstrom": 1.623}}, "Si": {"O": {"number": 4.0, "median_distance_angstrom": 1.623}}}, "spectrum": {"note": "Near and below the gap it includes the defect states that so fast a quench leaves.", "photon_energy_ev": [5.5, 6.0, 6.5, 7.0, 7.5, 8.0, 8.5, 9.0, 9.5], "epsilon_2": [0.0, 0.005, 0.032, 0.082, 0.185, 0.324, 0.529, 0.855, 1.184]}, "notes_on_the_results": {"remarks": ["HSE06's highest filled and lowest empty levels at Γ, which may be a defect's, lie 5.88, 6.37, 6.16, 5.41 eV apart in the cells. It puts the six levels on each side of the gap 1.16 eV further apart, on average, than r²SCAN does.", "Tauc's line is fitted to the cells' mean r²SCAN spectrum of independent electrons, raised by that much, where α is 30,000 to 200,000 cm⁻¹. α first reaches 10,000 cm⁻¹ at 6.80 eV and 100,000 cm⁻¹ at 8.30 eV.", "The cells' own indices are 1.574, 1.599, 1.582, 1.541, and those cells' mean density is 2.596 g/cm³."]}, "run_times": ["melt and quench on the learned potential PET-MAD-S 1.6 (with VASP's single points, to correct its pressure), 6 runs (101 atoms): 5,137 to 7,074 s each on 4 vCPUs (AMD EPYC).", "r²SCAN+rVV10 relaxation in VASP, 6 runs (101 atoms): 211 to 580 s each on 16 vCPUs (AMD EPYC, Intel Xeon).", "r²SCAN response to a field in VASP, 4 runs (101 atoms): 493 to 1,556 s each on 16 vCPUs (AMD EPYC, Intel Xeon).", "r²SCAN+rVV10 force constants in VASP, 4 runs (101 atoms): 540 to 935 s each on 16 vCPUs (AMD EPYC, Intel Xeon).", "r²SCAN+rVV10 elastic constants in VASP, 6 runs (101 atoms): 547 to 1,377 s each on 16 vCPUs (AMD EPYC, Intel Xeon).", "HSE06 levels in VASP, 4 runs (101 atoms): 93 to 163 s each on 16 vCPUs (AMD EPYC, Intel Xeon).", "r²SCAN optical spectrum in VASP, 4 runs (101 atoms): 299 to 719 s each on 16 vCPUs (AMD EPYC)."]}